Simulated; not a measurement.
{"formula": "Mg2Al2Se5", "space_group": "P-3m1", "property": "point defect", "of": {"defect": "Al on Se's site", "site": ["Se", "2d", "1/3", "2/3", 0.3956]}, "method": {"name": "HSE06 supercell at one k-point, with the atoms held where r²SCAN+rVV10 left them after a search in PBEsol, and corrected for its size", "program": "VASP 6.6.1, with our DFT code for the band gap and the permittivities, and pydefect 0.10.1 for the correction"}, "notes": ["Charges from +3 to −3 were calculated, in a supercell of 63 atoms whose images lie 10.2 Å apart. There, at one mean-value k-point, away from Γ, VASP relaxed 24 defect structures with PBEsol, and then, with r²SCAN+rVV10, the best at each charge that the defect held. A relaxation stops, often at its first step in the second functional, once it is predicted to gain under 4 meV more in the first or 8 meV in the second, and that gain is counted. One that runs out of steps may have up to 50 meV left. The size correction (after Kumagai and Oba) uses a static permittivity of 7.3 to 10.5 by axis. Of three sites it is on the one that is lowest at a charge of −3, by 1.73 and 3.44 eV in PBEsol. Its other charges were started only there, and on another site its levels may differ.", "VASP then ran HSE06 on six of the defect's structures and on the perfect cell, with the atoms held. Those are the states that were stable in r²SCAN or might become so, and the hybrid hasn't tested any other charge. The valence-band top is the perfect cell's highest level, moved by r²SCAN's step from its k-point to the true top, and the gap of 2.1 eV is HSE06's by our DFT code.", "The remaining notes are on the crystal's structure and ground state.", "The gap in r²SCAN+rVV10 is typically 20 to 30% too narrow, by our tests."], "caution": "Some of these results are doubtful; see the notes after them.", "values": {"host_band_gap_eV": 2.13, "stable_charges": null, "transition_levels": [{"charges": "+3/+1", "above_valence_band_eV": null, "below_conduction_band_eV": null}, {"charges": "+1/-1", "above_valence_band_eV": null, "below_conduction_band_eV": null}, {"charges": "-1/-3", "above_valence_band_eV": null, "below_conduction_band_eV": null}]}, "structure": {"cell": {"a": 3.873, "c": 16.034}, "sites": [["Mg", "2d", "1/3", "2/3", 0.099], ["Al", "2d", "1/3", "2/3", 0.67], ["Se", "1a", 0, 0, 0], ["Se", "2d", "1/3", "2/3", 0.3956], ["Se", "2d", "1/3", "2/3", 0.8126]], "relaxed_in": "r²SCAN+rVV10", "starting_structure": "a calculated one from the Materials Project"}, "ground_state": {"method": "r²SCAN+rVV10", "program": "our DFT code", "energy_above_hull_meV_per_atom": 17, "magnetic_order": "none"}, "notes_on_the_results": {"notes": ["As the Fermi level rises through the gap, the defect's charge seems to go from +3 to +1, then −1, then −3. (+3/+1) isn't settled, and came out 1.05 eV above the valence-band top and 1.08 eV below the conduction-band bottom. It takes more than one electron at once (negative U), and there the charge +2 lies 0.18 eV higher. (+1/−1) isn't settled, and came out 1.17 eV above the valence-band top and 0.97 eV below the conduction-band bottom. It takes more than one electron at once (negative U), and there the charge 0 lies 0.44 eV higher. (−1/−3) isn't settled: at a charge of −2, the search for a trapped hole found only one that has at most a quarter of its orbital on any one atom, and whose depth this method can't give. Such a carrier can still be a small polaron that one atom shares with its neighbours. By r²SCAN or r²SCAN+rVV10, with the self-interaction taken out, most that we examined had over two thirds of their orbital on seven atoms. Whatever that state's energy, the charges −1 and −3 cross 2.02 eV above the valence-band top and 0.12 eV below the conduction-band bottom. The charge of −1 may not be stable at all, since the state at a charge of −2 may lie lower.", "Counting from the valence-band top, the study from r²SCAN+rVV10's energies, in the same gap, has (+3/+1) at 1.00 eV; (+1/−1) at 1.09 eV; (−1/−3) unsettled at 1.99 eV. Not all of that study's levels are settled.", "At a charge of −3, it has 4 Al at 2.53 to 2.84 Å, where Se had 3 Al at 2.47 Å, and lies 0.7 Å off the site, and one Al atom has moved 0.9 Å towards the defect's site. At a charge of −1, it has 3 Al at 2.46 Å, where Se had 3 Al at 2.47 Å. At a charge of +1, it has 2 Al at 2.43 to 2.49 Å and 2 Se at 2.47 to 2.69 Å, where Se had 3 Al at 2.47 Å (of which 1 Al is now 3.31 Å away), and lies 1.6 Å off the site, and one Al atom has moved 1.7 Å away from the defect's site. At a charge of +3, it has 3 Se at 2.40 to 2.57 Å and 1 Al at 2.43 Å, where Se had 3 Al at 2.47 Å (of which 2 Al are now 3.64 Å away), and lies 2.1 Å off the site, and 2 Al atoms have moved 1.5 Å away from the defect's site.", "No charge more positive than +3 was calculated, though it may reach one, so a level may be missing. At a charge of +3 it has moved so far that it is really an interstitial beside a vacancy. Only the nearest neighbours are listed, so longer bonds may be left out.", "The study in r²SCAN has these doubts, which the hybrid hasn't tested. A separate search, for the crystal's doping limits, found this defect lower, with a formation energy at the valence-band top of −0.76 eV at a charge of +5, −0.77 eV at +4, −1.68 eV at +3, −0.27 eV at +2 and 0.91 eV at +1, though perhaps on another site. So a stable charge or a level may be missing or wrong here."], "on_the_method": {"known_error": "This sort of defect wasn't checked systematically, but donors' levels deeper than 0.1 eV were 0.3 eV from measured ones on average, and anion vacancies' 0.5 eV."}}, "run_times": {"this_property": ["Our DFT code, r²SCAN single point, 2 runs (9 atoms): 9 s (72 k-points) and 9 s (225 k-points) on 4 vCPUs (AMD EPYC).", "Our DFT code, r²SCAN single point with band energies, 2 runs (9 atoms, 72 k-points): 9 s (bands at 3 k-points) and 12 s (bands at 55 k-points) on 4 vCPUs (AMD EPYC).", "Our DFT code, HSE06 single point with band energies (9 atoms, 72 k-points, bands at 1 k-point): 37 s on 16 vCPUs (AMD EPYC).", "Our DFT code, r²SCAN single point with band energies (9 atoms, 144 k-points, bands at 4 k-points): 7 s on 4 vCPUs (AMD EPYC).", "Our DFT code, r²SCAN DFPT Γ-point phonons, permittivity and Born charges with their ground state (9 atoms, 98 k-points, 300-point k-mesh for the density and further k-points of its own for the field's response): 44 s on 16 vCPUs (AMD EPYC).", "pydefect, finite-size charge corrections, 37 runs: 2 to 5 s each on 4 vCPUs, summing to 2.0 min.", "Its runs, timed or not, include those on the perfect crystal, and the semilocal search for the defect's structures."]}}